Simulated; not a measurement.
{"formula": "SrPd9Ga2", "space_group": "I4_1/amd", "property": "electric field gradients and quadrupole couplings", "method": {"name": "r²SCAN", "program": "our DFT code", "known_error": "In our tests on 74 crystals, 83 quadrupole couplings of various elements lay typically 10% from the measured ones, and within 25% four times in five, though small ones can be far off."}, "notes": ["The gradients are for atoms at rest. Vzz is the tensor's principal value of largest size. A coupling is the size of eQVzz/h, for the isotope's tabulated quadrupole moment Q (Stone, IAEA, INDC(NDS)-0833, 2021). A site's number counts its element's sites in the structure's order."], "caution": "Some of these results are doubtful; see the notes after them.", "structure": {"origin_choice": 2, "cell": {"a": 10.834, "c": 6.818}, "sites": [["Sr", "4a", 0, 0.75, 0.125], ["Pd", "4b", 0, 0.25, 0.375], ["Pd", "32i", 0.1236, 0.0516, 0.1843], ["Ga", "8d", 0, 0, 0.5]], "relaxed_in": "r²SCAN", "starting_structure": "a guess, made by putting other elements into another crystal's structure, and relaxing or resizing it with learned potentials"}, "values": {"sites": {"Sr": {"Vzz_1e21_V_per_m2": -0.24, "asymmetry": 0.0, "isotope": "87Sr", "quadrupole_coupling_size_MHz": 1.75, "highest_NQR_line_MHz": 0.291}, "Pd1": {"Vzz_1e21_V_per_m2": 4.3, "asymmetry": 0.0, "isotope": "105Pd", "quadrupole_coupling_size_MHz": 68.6, "highest_NQR_line_MHz": 20.6}, "Pd2": {"Vzz_1e21_V_per_m2": 4.19, "asymmetry": 0.79, "isotope": "105Pd", "quadrupole_coupling_size_MHz": 66.9, "highest_NQR_line_MHz": 18.3}, "Ga": {"Vzz_1e21_V_per_m2": 5.22, "asymmetry": 0.11, "Vzz_axis": "at 56° to its shortest bond (to Pd)", "isotope": "69Ga", "quadrupole_coupling_size_MHz": 21.6, "highest_NQR_line_MHz": 10.8}}}, "ground_state": {"method": "r²SCAN", "program": "our DFT code", "energy_above_hull_meV_per_atom": 0, "magnetic_order": "none"}, "notes_on_the_results": {"notes": ["Among the atoms of Ga, Vzz lies along 4 different directions.", "By Löwdin's projections, Ga's p orbital along the axis of Vzz holds 0.67 electrons, and the two across it 0.74 each on average. These counts move charge from anions to cations, so they compare only between sites with like neighbours, and to about 0.03 electron. In our tests an imbalance of under 0.2 electron followed the gradient poorly.", "The gradient at Pd1 and Pd2 is what is left of large parts that cancel. In our repeats of gradients over 0.3 × 10²¹ V/m² that passed our other checks, our DFT code's and VASP's sizes differed by over a quarter at 3 of 36 sites of Pd and 12 of 55 of Pt.", "At Sr, Pd1 and Pd2, a coarser mesh of k-points may change the gradient by up to a quarter, or by 0.04 × 10²¹ V/m² where it is small."]}, "run_times": {"this_property": ["Our DFT code, r²SCAN single point with electric field gradients, 2 runs (24 atoms): 38 s (500 k-points) and 40 s (256 k-points) on 16 vCPUs (Intel Xeon).", "Our DFT code, r²SCAN single point (24 atoms, 256 k-points): 41 s on 16 vCPUs (Intel Xeon).", "Together these used 32 vCPU-minutes."]}}